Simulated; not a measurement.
{"formula": "Y2InAl2", "space_group": "P4/mbm", "property": "electric field gradients and quadrupole couplings", "method": {"name": "r²SCAN", "program": "dft", "known_error": "In our tests on 74 crystals, 83 quadrupole couplings of various elements lay typically 10% from the measured ones, and within 25% four times in five, though small ones can be far off."}, "notes": ["The gradients are for atoms at rest. Vzz is the tensor's principal value of largest size. A coupling is the size of eQVzz/h, for the isotope's tabulated quadrupole moment Q (Stone, IAEA, INDC(NDS)-0833, 2021).", "Spin–orbit coupling is left out, which can move the gradients at and beside In. In our tests it moved some heavy elements' by next to nothing, and Bi's in Bi₂Se₃ by over half."], "caution": "Some of these results are doubtful; see the notes after them.", "structure": {"cell": {"a": 7.199, "c": 4.581}, "sites": [["Y", "4g", 0.1701, 0.6701, 0], ["In", "2b", 0, 0, 0.5], ["Al", "4h", 0.3723, 0.8723, 0.5]], "relaxed_in": "r²SCAN", "starting_structure": "a calculated one from the Alexandria database"}, "values": {"sites": {"Y": {"Vzz_1e21_V_per_m2": -6.9, "asymmetry": 0.42}, "In": {"Vzz_1e21_V_per_m2": -2.07, "asymmetry": 0.0, "isotope": "115In", "quadrupole_coupling_size_MHz": 38.6, "highest_NQR_line_MHz": 6.44}, "Al": {"Vzz_1e21_V_per_m2": -2.55, "asymmetry": 0.97, "isotope": "27Al", "quadrupole_coupling_size_MHz": 9.02, "highest_NQR_line_MHz": 2.4}}}, "ground_state": {"method": "r²SCAN", "program": "dft", "energy_above_hull_meV_per_atom": 40, "magnetic_order": "none"}, "notes_on_the_results": {"notes": ["By Löwdin's projections, Al's p orbital along the axis of Vzz holds 0.96 electrons, and the two across it 0.71 each on average. These counts move charge from anions to cations, so they compare only between sites with like neighbours, and to about 0.03 electron. In our tests such counts followed large changes of a gradient, but not always those of about 10%.", "At Y and In, a coarser mesh of k-points may change the gradient by up to a quarter, or by 0.04 × 10²¹ V/m² where it is small.", "Where the asymmetry is near 1, Vzz's sign and axis say little.", "The remaining notes are on the crystal's structure and ground state.", "Another structure of this formula, one from Alexandria in space group Cmmm, lies 12 meV per atom below the crystal."]}, "run_times": {"this_property": ["r²SCAN single point with electric field gradients, 2 runs (10 atoms): 7 s (784 k-points) and 11 s (1,664 k-points) on 16 vCPUs (AMD EPYC).", "r²SCAN single point (10 atoms, 350 k-points): 14 s on 4 vCPUs (Intel Xeon).", "Together these used 5.7 vCPU-minutes."]}}